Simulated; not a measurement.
{"formula": "Lu2O3", "space_group": "Ia-3", "property": "band gap under pressure", "method": {"name": "r²SCAN, from cells of slightly less and more volume with the shape and atoms relaxed, at 0 K", "program": "dft", "known_error": "In our tests of r²SCAN on nine mostly stiff crystals without moments, the gap's dE/d ln V was on average 1.0 eV from the measured one and its dE/dP 7 meV per GPa, though a soft crystal's error per GPa can be many times that."}, "notes": ["The remaining notes are on the crystal's structure and ground state.", "The gap in r²SCAN is typically 20 to 30% too narrow, by our tests."], "caution": "The crystal's structure or ground state is in some doubt; see the notes after the results.", "values": {"gap_slope_with_pressure_meV_per_GPa": 14.6, "gap_slope_with_log_volume_eV": -2.4, "least_direct_gap_slope_with_log_volume_eV": -2.4, "hydrostatic_bulk_modulus_GPa": 164}, "measured": ["The measured bulk modulus is 161 GPa, fitted for zero porosity, by sonic resonance, on polycrystals (assessed by Munro, NISTIR 6853, 2002).", "Crystals usually soften as they warm, so a modulus that is measured at room temperature tends to lie below the true one at 0 K.", "Measured: bulk modulus 139 GPa (293 K)."], "structure": {"cell": {"a": 10.358}, "sites": [["Lu", "8a", 0, 0, 0], ["Lu", "24d", 0.2831, 0, 0.25], ["O", "48e", 0.0975, 0.1417, 0.6298]], "relaxed_in": "r²SCAN", "starting_structure": "a calculated one from the Materials Project"}, "ground_state": {"method": "r²SCAN", "program": "dft", "energy_above_hull_meV_per_atom": 0, "band_gap_eV": 4.1, "magnetic_order": "none"}, "notes_on_the_results": {"notes": ["With 2% less and more volume (steps of 0.02 in ln V), and the shape and atoms relaxed, the pressure changes by +3.41 and −3.14 GPa, which is a bulk modulus of 164 GPa.", "The r²SCAN gap changes by +46 meV when squeezed and by −50 meV when stretched, so dE/d ln V is −2.40 eV and dE/dP is 14.6 meV per GPa.", "The gap stays direct, so the least direct gap has nearly the same slope.", "The remaining notes are on the crystal's structure and ground state.", "Learned potentials relaxed some other structures of this formula and put them higher, and DFT didn't calculate them, so one may still be lower."]}, "run_times": {"this_property": ["r²SCAN relaxation in a fixed cell, 3 runs (40 atoms, 5×5×5 k-mesh): from 61 s (3 steps) to 2.1 min (4 steps) on 16 vCPUs (AMD EPYC), summing to 4.8 min.", "r²SCAN single point with band energies, 3 runs (40 atoms, 3×3×3 k-mesh, bands at 7 k-points): 17 to 23 s each on 16 vCPUs, summing to 63 s.", "Together these used 94 vCPU-minutes."]}}